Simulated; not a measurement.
{"formula": "BaSrAg2Te2F2", "space_group": "P4mm", "property": "point defect", "of": {"defect": "I on Te's site", "site": ["Te", "1a", 0, 0, 0.8091]}, "method": {"name": "r²SCAN supercell at one k-point, searched from several starting structures in PBEsol, relaxed in VASP, given its energies by single points in our DFT code, corrected for its size, and set against HSE06's band edges", "program": "VASP 6.6.1 for the supercells' structures, with our DFT code for their energies, our DFT code for the band edges and the permittivity, and pydefect 0.10.1 for the correction", "known_error": "Twenty donors' levels were 0.15 eV from measured ones on average, but the seven deeper than 0.1 eV were 0.4 off and the worst 1.4; formation energies were 0.5 eV off for Schottky and Frenkel pairs, nearly all in halides, and a like calculation of neutral oxygen vacancies was 0.8 eV off. All those tests but the oxygen vacancies' had VASP's energies for the supercells, and not our DFT code's. The cells weren't relaxed again in our DFT code, which would usually change the energies only slightly."}, "notes": ["Charges from +1 to −1 were calculated, in a supercell of 48 atoms whose images lie 9.9 Å apart. There, at one mean-value k-point, away from Γ, VASP relaxed twelve defect structures with PBEsol, and then, with r²SCAN, the best at each charge that the defect held. A relaxation stops, often at its first step in the second functional, once it is predicted to gain under 4 meV more in the first or 8 meV in the second, and that gain is counted. One that runs out of steps may have up to 50 meV left. The size correction (after Kumagai and Oba) uses a static permittivity of 13.2 to 13.9 by axis. Of two sites it is on the one that is lowest at a charge of +1, by 0.04 eV in PBEsol. Its other charges were started only there, and on another site its levels may differ.", "F₂ and I₂ are taken as no richer than at 1000 K and 1 bar, and all else is at 0 K.", "Only the nearest neighbours are listed, so longer bonds may be left out.", "The remaining notes are on the crystal's structure and ground state.", "r²SCAN puts Cu's and Ag's filled d levels too high, so such a compound's gap is typically 0.6 to 1.1 eV too narrow, and can close.", "With spin–orbit coupling a gap in r²SCAN is usually too narrow, so it needn't be nearer the real one than the gap without."], "caution": "Some of these results are doubtful; see the notes after them.", "structure": {"cell": {"a": 4.439, "c": 9.715}, "sites": [["Ag", "2c", 0.5, 0, 0], ["Ba", "1a", 0, 0, 0.3634], ["Sr", "1b", 0.5, 0.5, 0.6436], ["Te", "1a", 0, 0, 0.8091], ["Te", "1b", 0.5, 0.5, 0.1925], ["F", "2c", 0.5, 0, 0.5159]], "relaxed_in": "r²SCAN", "starting_structure": "a calculated one from the Open Quantum Materials Database"}, "values": {"host_band_gap_eV": 2.29, "stable_charges": [1, -1], "further_charges_may_be_stable": true, "transition_levels": [{"charges": "+1/-1", "above_valence_band_eV": 2.01, "below_conduction_band_eV": 0.27}], "formation_energy_with_fermi_level_at_valence_band_top_eV": {"+1": 0.04, "-1": 4.07}, "formation_energy_with_fermi_level_in_mid_gap_eV": 1.19, "growth_for_these_energies": {"favours_the_defect": "most", "chemical_potentials_from_elements_at_0_K_eV": {"I": -1.22, "Te": -0.4}, "in_equilibrium_with": ["the phases into which the crystal would decompose, in its place", "elemental Ag", "solid BaAgTeF from the Materials Project", "solid BaIF from the Materials Project"]}}, "ground_state": {"method": "r²SCAN", "program": "our DFT code", "energy_above_hull_meV_per_atom": 7, "magnetic_order": "none"}, "notes_on_the_results": {"notes": ["Aligned by the mean electrostatic potential, HSE06's valence-band top lies 0.32 eV below r²SCAN's, and its conduction-band bottom 0.07 eV above r²SCAN's, whose gap is 1.90 eV with the supercell's settings. These values leave out spin–orbit coupling, which narrows the ground state's gap by 0.20 eV. Unless it is said below, a deep level stays put while those edges move, so its depth changes by that edge's shift.", "The formation energies and levels are from single points in our DFT code with r²SCAN, at the same k-point, on the structures that VASP relaxed: the perfect cell's and the defect's at charges of +1, 0 and −1. The elements' energies are our DFT code's too, as the chemical potentials are. The structures, the spins, the orbitals that decide which states count and the trapped electron's binding are VASP's. So are r²SCAN's own gap and band edges above.", "The level (+1/−1) is where those two charges cross, but the charge 0 may be stable between them, since the search for a trapped electron found only one that has at most a quarter of its orbital on any one atom, and whose depth this method can't give. Such a carrier can still be a small polaron that one atom shares with its neighbours. By r²SCAN or r²SCAN+rVV10, with the self-interaction taken out, most that we examined had over two thirds of their orbital on seven atoms. The charge of −1 may not be stable at all, since the state at a charge of 0 may lie lower.", "At a charge of +1, it has 4 Ag at 3.21 to 3.25 Å, 4 Sr at 3.62 Å and 4 F at 3.66 Å, where Te had 4 Ag at 2.89 Å, 4 Sr at 3.53 Å and 4 F at 3.61 Å. At a charge of −1, it has 4 F at 3.19 to 3.22 Å, 4 Sr at 3.33 to 3.36 Å, 4 Ag at 3.38 to 3.47 Å, 1 Ba at 3.58 Å and 4 Te at 4.33 to 4.39 Å, where Te had 4 Ag at 2.89 Å, 4 Sr at 3.53 Å and 4 Te at 4.44 Å, and lies 0.8 Å off the site.", "These energies put the crystal 7 meV per atom above its competing phases of other formulas, which is within the functional's error, so it is taken as level with them, which narrows the chemical potentials' range or fixes them.", "These further numbers aren't settled. A state at a charge of 0 isn't counted, since a carrier might trap itself more deeply. If it is counted, then by r²SCAN's own states, at +1, 0 and −1, the metastable (+1/0) lies 0.09 eV below the conduction-band bottom. At a charge of 0 the search for a trapped electron found one that is bound by 0.34 eV, but only 18% of it lies on its leading atom. The distortion that traps the electron costs 0.73 eV, so that its light would peak at 1.22 eV."]}, "run_times": {"this_property": ["Our DFT code, r²SCAN single point (8 atoms, 75 k-points): 8 s on 4 vCPUs (AMD EPYC).", "Our DFT code, HSE06 single point with band energies (8 atoms, 75 k-points, bands at 1 k-point): 39 s on 16 vCPUs (AMD EPYC).", "Our DFT code, r²SCAN single point with band energies (8 atoms, 147 k-points, bands at 4 k-points): 11 s on 4 vCPUs (AMD EPYC).", "Our DFT code, r²SCAN DFPT Γ-point phonons, permittivity and Born charges with their ground state (8 atoms, 72 k-points, 200-point k-mesh for the density and further k-points of its own for the field's response): 34 s on 16 vCPUs (AMD EPYC).", "pydefect, finite-size charge corrections, 17 runs: 2 to 6 s each on 4 vCPUs, summing to 45 s.", "Our DFT code, r²SCAN single point, 4 runs (48 atoms, 1 k-point): from 21 s to 47 s (spin-polarised) on 4 vCPUs (Intel Xeon), summing to 2.1 min.", "Its runs, timed or not, include those on the perfect crystal, and any on an element, but not those behind its hull of competing phases."]}}